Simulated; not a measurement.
{"material": "amorphous SiO₂/largely crystalline HfO₂ with an oxide layer of 50% P and 50% Zr", "family": "dipole layers between amorphous silica and largely crystalline hafnia", "design": {"dopant": "Zr", "codopant": "P", "share": 50}, "added_cations_1e14_per_cm2": {"P": 3.63, "Zr": 3.63}, "method": "Learned potentials made this structure. NEP89 quenched the two films, and PET-MAD relaxed them, and then, with every mass set to 25 u, melted the middle of the stack at 5000 K, held it at 3200 K for 4.5 ps, cooled it to 1400 K in 9 ps and then to 100 K, and relaxed it. r²SCAN at 500 eV (PAW, Γ point, dipole correction) then relaxed it for up to 12 steps, towards 0.12 eV/Å. Atoms tagged 0 stayed where the potentials put them, and those tagged 2 moved as one body. The undoped stacks' and crystalline oxides' values were calculated beforehand in the DFT code, with the same PAW files. A threshold shift is the vacuum step of a blank, which is the same stack with a layer of HfO₂, less this stack's. In trials with P alone, no chain of bonds joined the silica to the hafnia in 3 of 16 cells. The shift of such a cell is that of two separate faces with the oxide between them, and not of a bonded gate stack.", "check_against_measurements": "This method missed its check: for six elements, differences between mean shifts were 0.32 V off, where 0.25 was allowed and predicting no change gives 0.44. That supports a large change's direction, and not its size. The other quantities are unchecked. No measured shift was compared for P. No measured shift was compared for Zr.", "limits": "There is no silicon channel, gate metal or fixed charge, and the layer was put at the interface by hand. The potentials have no explicit long-range electrostatics. PET-MAD's energies favour large dipoles more than r²SCAN's do, so it probably exaggerates differences between layers. The slab's free faces can set its gap. The melt's height is fixed by an assumed volume for each oxide, which the added thickness mostly repeats.", "note": "This is one small glass. Its step scatters from glass to glass by 0.6 to 1.2 V, depending on the layer, so only the mean of many is a prediction. A state's shares are as the DFT code divides it among the atoms, and another division would give other shares.", "zero_of_the_shifts": "The blank only adds HfO₂ to HfO₂, which should shift nothing, yet its vacuum step lies 0.26 ± 0.05 V from that of the stack with no layer, for an unknown cause. So the zero of these shifts is unsure by about that much, and those from the blank were mostly more negative than the measured ones.", "threshold_shift_of_all_cells_V": {"mean": -0.347, "standard_error": 0.082, "cells": 127, "mean_from_the_stack_with_no_layer": -0.082}, "r2SCAN": {"vacuum_step_hafnia_less_silica_eV": -1.618, "slab_gap_eV": 3.874, "highest_filled_state_shares": {"Si": 0.0, "O": 0.95, "Hf": 0.05, "P": 0.0, "Zr": 0.0}, "lowest_empty_state_shares": {"Si": 0.0, "O": 0.4, "Hf": 0.6, "P": 0.0, "Zr": 0.0}, "threshold_shift_V": -0.686, "largest_force_left_eV_per_angstrom": 0.094, "dopants": {"P": {"effective_coordination_number": 3.96, "oxygen_bond_angstrom": 1.534, "share_of_its_oxygens_on_Si": 0.12, "share_of_its_oxygens_on_Hf": 0.38}, "Zr": {"effective_coordination_number": 4.83, "oxygen_bond_angstrom": 2.067, "share_of_its_oxygens_on_Si": 0.22, "share_of_its_oxygens_on_Hf": 0.33}}, "Si_O_Si_bridges": 44, "oxygens_on_one_Si": 8, "O_O_bonds": 0}, "structure_from_the_learned_potentials": {"cell_angstrom": [10.5, 10.5, 30.0], "elements": "Si O Si Si Si O O Si O O Si O O O O O Si O Si O O O O Si O Si Si O O O O Si O O O Si Si Si O O O Si Si Si Si O Si O O O O O O Si O O Si O O O O O O O O O Si O O Si O O Hf Hf O O O O Hf O Hf O O O O O O O Hf O O O O Hf Hf O O O Hf Hf O O Hf Hf O O O Hf O O O O O O O Hf Hf O Hf O O O O O O O O Hf O Hf O Hf Hf O O Hf O Hf O Hf O Hf Hf O P O O O O O O O Zr O O O O P P Zr O P O Zr O Zr O O O O", "tags": "00010100000110000111010101100011010000111011011010101100001101001110101121222121112211121121222212212221221122112221221111221112121121122122111111111111111111111111111111", "positions_angstrom": [[4.517, 4.554, 6.3], [3.075, 4.313, 6.994], [4.161, 9.939, 6.317], [3.845, 5.938, 15.4], [8.043, 7.101, 6.383], [7.017, 0.718, 10.158], [4.951, 3.144, 5.644], [3.866, 0.668, 8.798], [1.1, 3.578, 8.66], [8.564, 9.489, 8.749], [5.426, 1.963, 6.661], [6.045, 2.235, 12.06], [5.424, 1.944, 14.463], [9.339, 2.092, 8.388], [1.422, 2.11, 6.553], [8.844, 5.83, 5.786], [1.598, 0.598, 7.134], [6.866, 7.325, 16.436], [5.755, 0.918, 11.151], [7.103, 5.382, 11.78], [9.036, 8.365, 6.445], [7.496, 0.97, 13.73], [6.899, 2.22, 7.226], [8.327, 5.875, 12.725], [2.257, 0.732, 8.612], [5.101, 8.733, 11.343], [7.6, 9.692, 10.014], [7.51, 6.721, 7.881], [4.508, 1.939, 8.015], [8.569, 0.456, 6.492], [0.682, 8.587, 11.49], [9.674, 8.71, 12.182], [5.689, 4.797, 7.407], [4.294, 4.925, 11.799], [2.621, 10.382, 6.098], [6.006, 6.187, 8.179], [9.541, 4.578, 6.502], [8.461, 1.982, 7.007], [3.449, 8.776, 11.239], [5.646, 5.946, 9.728], [8.58, 9.425, 11.24], [9.264, 9.726, 7.282], [5.588, 5.819, 11.336], [2.857, 5.112, 12.639], [1.624, 3.633, 7.107], [6.722, 8.709, 14.258], [6.543, 7.232, 14.848], [5.227, 0.574, 5.846], [5.418, 7.304, 11.994], [0.638, 4.596, 6.243], [10.248, 2.253, 13.002], [5.017, 7.252, 7.459], [9.699, 9.544, 13.548], [2.146, 8.181, 12.08], [9.304, 4.631, 8.136], [4.519, 5.859, 5.309], [5.155, 7.275, 5.832], [0.322, 10.137, 7.326], [2.594, 6.8, 15.903], [7.706, 6.177, 14.234], [6.736, 7.377, 5.448], [5.021, 6.77, 14.594], [4.384, 8.617, 5.411], [4.37, 9.854, 7.957], [9.116, 7.177, 12.253], [9.948, 3.576, 10.645], [0.01, 3.617, 12.207], [8.979, 3.137, 5.985], [2.32, 6.59, 12.206], [10.008, 3.449, 9.021], [4.361, 0.867, 10.323], [9.505, 4.745, 13.006], [3.674, 2.833, 23.17], [8.807, 6.83, 20.434], [8.917, 1.422, 22.685], [3.676, 1.46, 24.645], [1.926, 3.95, 22.868], [1.96, 6.983, 18.713], [0.175, 2.836, 23.166], [5.642, 4.191, 19.123], [5.207, 5.164, 20.702], [3.926, 2.76, 21.031], [5.422, 1.422, 22.684], [3.672, 6.72, 24.616], [7.277, 8.082, 21.092], [10.346, 5.406, 20.433], [7.641, 5.208, 20.664], [1.929, 9.207, 22.856], [5.55, 1.598, 20.413], [7.114, 10.28, 16.625], [7.174, 4.281, 24.689], [1.922, 1.391, 19.504], [3.671, 4.278, 24.691], [0.177, 8.09, 23.137], [5.422, 5.428, 24.254], [8.922, 3.948, 22.874], [0.496, 2.215, 17.296], [3.68, 9.516, 24.675], [8.927, 0.166, 24.262], [1.496, 7.926, 17.081], [5.422, 3.948, 22.879], [0.176, 4.281, 24.683], [7.177, 8.087, 23.141], [5.416, 8.799, 20.393], [0.173, 6.72, 24.608], [5.42, 6.675, 22.662], [5.855, 9.229, 18.465], [8.957, 3.62, 20.337], [5.431, 9.205, 22.86], [1.926, 6.68, 22.658], [4.185, 0.033, 20.365], [5.949, 1.268, 18.421], [7.171, 1.462, 24.646], [0.178, 9.518, 24.675], [0.176, 1.462, 24.636], [8.8, 0.065, 20.799], [3.678, 8.088, 23.138], [7.171, 6.721, 24.617], [0.022, 0.519, 18.296], [3.144, 5.114, 20.632], [0.254, 2.983, 21.1], [8.072, 6.957, 18.581], [8.918, 6.677, 22.659], [7.181, 9.517, 24.68], [7.17, 2.709, 21.081], [6.73, 10.49, 20.786], [9.032, 9.518, 19.03], [1.926, 5.428, 24.247], [0.155, 7.862, 21.034], [7.171, 2.834, 23.172], [0.263, 10.464, 20.982], [6.26, 5.697, 17.822], [8.924, 5.428, 24.249], [3.427, 8.223, 21.0], [5.397, 6.789, 19.615], [5.429, 0.166, 24.264], [1.93, 1.424, 22.683], [2.059, 3.192, 20.237], [8.926, 9.205, 22.857], [1.93, 0.166, 24.261], [1.51, 4.109, 18.485], [2.124, 10.05, 20.44], [1.596, 6.472, 20.501], [1.439, 9.541, 18.613], [0.293, 3.704, 17.604], [4.665, 5.392, 16.687], [3.835, 10.237, 14.175], [2.264, 9.48, 15.999], [9.111, 1.575, 19.554], [5.568, 10.108, 12.159], [9.856, 10.328, 16.553], [3.236, 4.96, 14.21], [9.874, 0.837, 14.485], [7.445, 4.576, 16.736], [8.968, 2.3, 15.526], [1.585, 4.128, 12.265], [10.098, 7.612, 16.715], [2.396, 9.93, 14.568], [5.894, 10.496, 17.582], [8.494, 8.542, 17.296], [9.503, 3.897, 18.436], [6.611, 2.245, 13.557], [2.053, 8.728, 13.62], [8.68, 4.156, 15.349], [4.744, 0.014, 16.585], [5.764, 10.396, 14.754], [0.083, 4.497, 16.316], [7.266, 3.561, 13.81], [6.177, 8.82, 10.073], [1.446, 0.593, 14.336]]}, "structure_after_r2SCAN": {"cell_angstrom": [10.5, 10.5, 30.0], "elements": "Si O Si Si Si O O Si O O Si O O O O O Si O Si O O O O Si O Si Si O O O O Si O O O Si Si Si O O O Si Si Si Si O Si O O O O O O Si O O Si O O O O O O O O O Si O O Si O O Hf Hf O O O O Hf O Hf O O O O O O O Hf O O O O Hf Hf O O O Hf Hf O O Hf Hf O O O Hf O O O O O O O Hf Hf O Hf O O O O O O O O Hf O Hf O Hf Hf O O Hf O Hf O Hf O Hf Hf O P O O O O O O O Zr O O O O P P Zr O P O Zr O Zr O O O O", "tags": "00010100000110000111010101100011010000111011011010101100001101001110101121222121112211121121222212212221221122112221221111221112121121122122111111111111111111111111111111", "positions_angstrom": [[4.517, 4.554, 6.3], [3.075, 4.313, 6.994], [4.161, 9.939, 6.317], [4.018, 5.601, 15.242], [8.043, 7.101, 6.383], [7.024, 0.613, 10.219], [4.951, 3.144, 5.644], [3.866, 0.668, 8.798], [1.1, 3.578, 8.66], [8.564, 9.489, 8.749], [5.426, 1.963, 6.661], [6.003, 2.068, 12.135], [5.635, 1.72, 14.576], [9.339, 2.092, 8.388], [1.422, 2.11, 6.553], [8.844, 5.83, 5.786], [1.598, 0.598, 7.134], [6.949, 7.032, 16.301], [5.734, 0.791, 11.175], [7.164, 5.189, 11.721], [9.036, 8.365, 6.445], [7.599, 0.73, 13.599], [6.899, 2.22, 7.226], [8.432, 5.676, 12.619], [2.257, 0.732, 8.612], [5.141, 8.562, 11.274], [7.624, 9.604, 10.029], [7.51, 6.721, 7.881], [4.508, 1.939, 8.015], [8.569, 0.456, 6.492], [0.754, 8.399, 11.395], [9.742, 8.485, 12.082], [5.689, 4.797, 7.407], [4.365, 4.753, 11.7], [2.621, 10.382, 6.098], [6.006, 6.187, 8.179], [9.541, 4.578, 6.502], [8.461, 1.982, 7.007], [3.499, 8.571, 11.124], [5.678, 5.893, 9.71], [8.635, 9.275, 11.214], [9.264, 9.726, 7.282], [5.654, 5.672, 11.305], [2.926, 4.897, 12.529], [1.624, 3.633, 7.107], [6.763, 8.438, 14.112], [6.658, 6.958, 14.712], [5.227, 0.574, 5.846], [5.485, 7.157, 11.954], [0.638, 4.596, 6.243], [10.306, 2.084, 12.967], [5.017, 7.252, 7.459], [9.773, 9.234, 13.495], [2.212, 7.972, 11.982], [9.304, 4.631, 8.136], [4.519, 5.859, 5.309], [5.155, 7.275, 5.832], [0.322, 10.137, 7.326], [2.849, 6.578, 15.724], [7.882, 5.996, 14.127], [6.736, 7.377, 5.448], [5.203, 6.364, 14.397], [4.384, 8.617, 5.411], [4.37, 9.854, 7.957], [9.196, 6.948, 12.037], [9.946, 3.483, 10.635], [0.089, 3.43, 12.156], [8.979, 3.137, 5.985], [2.374, 6.38, 12.132], [10.008, 3.449, 9.021], [4.358, 0.814, 10.328], [9.628, 4.578, 12.964], [3.866, 2.296, 22.974], [9.006, 6.331, 20.221], [9.11, 0.885, 22.489], [3.868, 0.924, 24.449], [2.119, 3.414, 22.672], [2.084, 6.497, 18.476], [0.368, 2.299, 22.97], [5.838, 3.758, 18.875], [5.413, 4.626, 20.499], [4.132, 2.26, 20.84], [5.615, 0.885, 22.488], [3.864, 6.184, 24.42], [7.482, 7.573, 20.9], [10.526, 4.912, 20.204], [7.839, 4.714, 20.434], [2.121, 8.67, 22.66], [5.732, 1.061, 20.261], [7.264, 9.896, 16.464], [7.367, 3.744, 24.493], [2.089, 0.88, 19.346], [3.863, 3.742, 24.495], [0.37, 7.554, 22.941], [5.615, 4.892, 24.058], [9.115, 3.411, 22.678], [0.757, 1.759, 17.073], [3.873, 8.98, 24.479], [9.12, -0.371, 24.066], [1.642, 7.56, 16.903], [5.615, 3.412, 22.682], [0.369, 3.744, 24.487], [7.37, 7.55, 22.945], [5.604, 8.283, 20.229], [0.366, 6.184, 24.412], [5.612, 6.139, 22.466], [6.076, 8.756, 18.317], [9.153, 3.122, 20.124], [5.624, 8.668, 22.663], [2.119, 6.144, 22.462], [4.36, -0.487, 20.218], [6.094, 0.79, 18.275], [7.364, 0.926, 24.45], [0.371, 8.981, 24.479], [0.369, 0.925, 24.44], [8.999, -0.463, 20.619], [3.871, 7.551, 22.942], [7.364, 6.184, 24.421], [0.227, 0.094, 18.117], [3.343, 4.612, 20.439], [0.439, 2.492, 20.912], [8.256, 6.535, 18.384], [9.111, 6.14, 22.463], [7.373, 8.981, 24.484], [7.345, 2.214, 20.879], [6.93, 9.977, 20.622], [9.25, 9.049, 18.849], [2.118, 4.892, 24.051], [0.37, 7.362, 20.836], [7.364, 2.298, 22.976], [0.454, 9.969, 20.862], [6.422, 5.326, 17.646], [9.116, 4.892, 24.053], [3.589, 7.688, 20.799], [5.584, 6.306, 19.461], [5.622, -0.37, 24.067], [2.123, 0.887, 22.487], [2.255, 2.676, 20.073], [9.119, 8.669, 22.661], [2.122, -0.37, 24.064], [1.722, 3.617, 18.348], [2.288, 9.519, 20.294], [1.799, 5.96, 20.268], [1.581, 9.057, 18.46], [0.532, 3.236, 17.42], [4.823, 5.01, 16.509], [3.89, 10.111, 14.118], [2.296, 9.244, 15.894], [9.325, 1.075, 19.383], [5.558, 9.937, 12.124], [9.968, 9.961, 16.387], [3.31, 4.662, 14.085], [9.935, 0.546, 14.412], [7.705, 4.33, 16.56], [9.06, 1.991, 15.488], [1.666, 3.91, 12.141], [10.253, 7.219, 16.48], [2.463, 9.725, 14.475], [6.059, 10.022, 17.439], [8.661, 8.138, 17.11], [9.72, 3.379, 18.222], [6.729, 2.025, 13.56], [2.179, 8.522, 13.516], [8.939, 3.856, 15.204], [4.876, -0.49, 16.48], [5.849, 10.127, 14.635], [0.369, 4.086, 16.165], [7.437, 3.323, 13.74], [6.222, 8.705, 10.026], [1.493, 0.364, 14.217]]}, "run_times": ["melt and quench of 2 cells with the learned potential PET-MAD, 64 runs (170 atoms): 2,089 to 5,265 s each on 4 vCPUs (AMD EPYC, Intel Xeon).", "r²SCAN relaxation, 128 runs (170 atoms): 126 to 1,198 s each on 16 vCPUs (AMD EPYC, Intel Xeon).", "HSE06 single point, 4 runs (170 atoms): 763 to 935 s each on 16 vCPUs (Intel Xeon)."]}